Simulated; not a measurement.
{"title": "SiH₄(g) → SiH₃* + H*, at two neighbouring top atoms (bare Si and bare Si) on otherwise H-covered 4H-SiC(0001)", "sort": "dissociative adsorption", "process": "epitaxy on 4H-SiC from the vapour, or its doping, pretreatment or contamination", "equation": "SiH₄(g) → SiH₃* + H*", "surface": "H-covered 4H-SiC(0001): the face that ends in Si. Each dangling bond bears H, except at the reacting site. The site is two neighbouring top atoms (Si and Si), which are bare. What it costs to uncover a site isn't counted. In the equation, * marks a group on the surface.", "molecules": ["silane"], "series": [{"series": "dissociative adsorption, as the reaction changes (crystal: 4H-SiC; face: (0001); cover of the other sites: H; at two neighbouring top atoms (bare Si and bare Si))", "what_changes": "the reaction", "here": "SiH₄(g) → SiH₃* + H*"}, {"series": "dissociative adsorption, as the face changes (reaction: SiH₄(g) → SiH₃* + H*; crystal: 4H-SiC; cover of the other sites: H)", "what_changes": "the face", "here": "(0001), at two neighbouring top atoms (bare Si and bare Si)"}], "method": {"slab": "The slab has 8 atomic layers, and was built at the bulk's r²SCAN+rVV10 lattice constants. Its lowest two layers are held, as is the underside's ending of H. The top's reconstruction and cover were chosen, and weren't tested against others. For this record DFT relaxed all but the 36 held atoms of the slab's 118 (Si₄₈C₄₈H₂₂), in a periodic cell of 10.65 by 10.65 Å at 120° (0.98 nm²) that is 27.5 Å high.", "dft": "Plane-wave PAW DFT in our DFT code, with a cutoff of 510 eV (around which the plane waves fade out), a 2×2 mesh of k-points shifted from Γ by 0.5 and 0.5 of a step, Gaussian smearing of 0.02 eV and a dipole correction. Each gas is one molecule in a box, at the same cutoff. Structures were converged on r²SCAN+rVV10's own forces, to 0.03 eV/Å unless a doubt says otherwise, by our optimiser, in which a learned potential only chooses the next point. Each energy is then a single point with a search for lower electronic states, magnetic ones included. The values in HSE06-D3(BJ), rev-vdW-DF2, RPBE and ωB97M-V are such single points on r²SCAN+rVV10's structures, and not those methods' own minima or saddles. RPBE has no dispersion term, so can put a state that dispersion binds, as it does a large adsorbed molecule, far too high.", "search": "Paths were searched with the potential PET-MAD (PET-MAD-S 1.6, learned from r²SCAN without spin), with D3(BJ) added. From 2 choices of reacting atoms it relaxed 285 poses with the bonds half made, tried to climb from 4 of them to saddles, and drove the bonds from 30 other starts, and found 31 paths, repeats included. 3 of the lowest paths were then tried in DFT. A path, or another reaction altogether, may exist.", "zero_point_terms": "They are harmonic, from the vibrations of 17 atoms at and around the reacting bonds, with all the others held. Each is for r²SCAN+rVV10's own states, and needn't suit a method whose value is between others.", "warnings": "The optimiser's points go through the program's interface for dynamics, which can warn of a trajectory's energy whenever the search jumps to an unrelated structure. A real change of electronic state at a given structure shows against its single point, and is then listed as a doubt."}, "known_errors": ["This sort of step missed our check against measurements. Against 3 measured activation energies of hydrides' and HCl's sticking on Si(001) and Ge(001), with zero-point terms added and the lowest of our mechanisms for each, r²SCAN+rVV10 was off by 0.33 eV on average (98% of their mean size), and too low in each. On the same structures the error was 0.26 eV (77%) in HSE06-D3(BJ), 0.21 eV (62%) in rev-vdW-DF2, 0.19 eV (57%) in RPBE. An apparent activation energy of sticking is only a rough measure of the saddle's energy from the gas.", "In 94 random steps of this kind, a second search with two to four times the tries found a path more than 0.1 eV lower, or one with no barrier, in 6, where barriers averaged 1.0 eV. Six slower ones hadn't ended, and neither search can find a mechanism that wasn't among its routes.", "On our structures, mostly of non-metals, VASP's single points repeated 133 of r²SCAN+rVV10's barriers to 0.008 eV on average (1% of their mean size), and 159 reaction energies to 0.012 eV (1%). A finer k-mesh moved such values by under 0.01 eV on average (under 1%), and by 0.17 eV at most.", "Energies are electronic ones, extrapolated to no smearing, with no zero-point, thermal or entropy terms and no spin–orbit coupling. They hold for this slab and coverage, and the slab's size wasn't varied for this case."], "doubts": ["Some of these results are doubtful; see the notes after them."], "reacting_bonds": {"where_the_product's_search_began": "SiH₃ goes to a surface Si atom and H to the other", "bonds_to_form": ["Si119–Si5", "H120–Si1"], "bonds_to_break": ["Si119–H120"]}, "outcome": "No path for this step was found, so the barrier is unknown. One search ended thus: “The path has a hump, at which no saddle was found.” The product is the lowest that a separate search with the potential found, relaxed by DFT.", "values": [{"quantity": "barrier", "definition": "No path was found.", "eV": null}, {"quantity": "reaction energy", "definition": "The energy of the surface after the step less that of the reactants apart. It's negative where the step releases energy.", "eV": {"r²SCAN+rVV10": -3.0, "HSE06-D3(BJ)": -3.36, "rev-vdW-DF2": -3.02, "RPBE": -2.37, "ωB97M-V": -3.46}, "agreement": "The slab's 4 methods with dispersion agree on the sign, and span 0.46 eV, or 15% of r²SCAN+rVV10's value. RPBE, without dispersion, has the same sign as r²SCAN+rVV10.", "zero_point_term_to_add_eV": {"r²SCAN+rVV10": 0.09}}], "states": {"about": "All of these are r²SCAN+rVV10's, unless a key names another method. An atom's number is its place in the cell, and a bonded neighbour is any atom within about 1.3 times the sum of the covalent radii, which at a saddle can be a mere contact. Energies count from the surface before the step, with any arriving gas far away. Stiff vibrations are the harmonic ones above 1300 cm⁻¹, of the atoms around the reacting bonds alone. Atoms' moments are Hirshfeld's. A slab's gap and edges are those of the whole thin slab at its k-points, surface states and underside included, so they aren't the material's own. Those points omit Γ, so they can overstate even the slab's gap, and serve only to compare states. Where a molecule has no bound empty level, its LUMO is a state of its box. The dipole is the whole cell's, and is positive where its positive end is on top.", "in_order": [{"state": "the surface before the step", "is": "a minimum", "bonded_neighbours_Å": {"Si1": "C23 1.88, C15 1.88, C13 1.88", "Si5": "C19 1.88, C15 1.88, C18 1.88"}, "bader_charges_e": {"Si1": 2.16, "Si5": 2.16}, "moments_muB": {"cell": -2.0, "Si1": -0.61, "Si5": -0.61, "C15": -0.11}, "gap_eV": {"r²SCAN+rVV10": 1.67, "HSE06-D3(BJ)": 2.09}, "band_edges_from_the_vacuum_eV": {"r²SCAN+rVV10": {"highest_filled": -5.28, "lowest_empty": -3.61}, "HSE06-D3(BJ)": {"highest_filled": -5.52, "lowest_empty": -3.43}}, "dipole_e_Å": -1.01}, {"state": "the arriving gas", "is": "a molecule of SiH₄", "lengths_Å": {"Si119–H120": 1.48}, "stiff_vibrations_per_cm": [2237, 2242, 2243, 2244], "bonded_neighbours_Å": {"Si119": "H122 1.48, H121 1.48, H120 1.48, H123 1.48", "H120": "Si119 1.48"}, "bader_charges_e": {"Si119": 2.77, "H120": -0.69}, "homo_lumo_gap_eV": {"r²SCAN+rVV10": 8.81, "HSE06-D3(BJ)": 9.0}}, {"state": "the surface after the step", "is": "a minimum", "energy_eV": -3.0, "lengths_Å": {"Si119–Si5": 2.39, "H120–Si1": 1.49, "Si119–H120": 3.25}, "stiff_vibrations_per_cm": [2179, 2221, 2231, 2231], "bonded_neighbours_Å": {"Si1": "H120 1.49, C23 1.88, C13 1.88, C15 1.88", "Si5": "C18 1.89, C19 1.89, C15 1.90, Si119 2.39", "Si119": "H122 1.48, H123 1.48, H121 1.48, Si5 2.39", "H120": "Si1 1.49"}, "bader_charges_e": {"Si1": 2.86, "Si5": 2.12, "Si119": 2.06, "H120": -0.69, "sum over the atoms from the gas": -0.67}, "gap_eV": {"r²SCAN+rVV10": 3.14, "HSE06-D3(BJ)": 3.74}, "band_edges_from_the_vacuum_eV": {"r²SCAN+rVV10": {"highest_filled": -6.17, "lowest_empty": -3.03}, "HSE06-D3(BJ)": {"highest_filled": -6.55, "lowest_empty": -2.81}}, "dipole_e_Å": -0.98}]}, "structures": {"about": "Positions in Å of the reacting groups and the atoms that hold them, with the vacuum along +z. The slab is periodic in its plane, so two bonded atoms may be printed a cell apart. The minima and saddles are r²SCAN+rVV10's.", "the surface before the step": "Si1 1.78 0.00 15.22; Si5 1.78 3.08 15.22; C13 3.56 0.00 14.63; C15 0.88 1.54 14.63; C18 3.56 3.07 14.63; C19 0.88 4.62 14.62; C23 0.88 -1.55 14.62", "the surface after the step": "Si1 1.78 -0.01 15.24; Si5 1.78 3.08 15.30; C13 3.55 0.00 14.62; C15 0.89 1.54 14.64; C18 3.55 3.08 14.64; C19 0.89 4.61 14.64; C23 0.89 -1.54 14.62; Si119 1.78 3.08 17.69; H120 1.79 -0.03 16.73; H121 1.09 1.87 18.22; H122 3.16 3.08 18.22; H123 1.08 4.27 18.22"}, "notes_on_the_results": {"doubts": ["One of the potential's lowest adsorbed complexes reacted as DFT relaxed it, by this step or another, so there may be a way with no barrier, or a deeper well before the saddle.", "The program warned of the electronic state or energy of the surface before the step (changed order)."]}, "run_times": ["relaxations with the learned potential PET-MAD and D3(BJ) (118 atoms): 30 s on 8 vCPUs (Intel Xeon).", "r²SCAN+rVV10 relaxation in our DFT code, with the learned potential PET-MAD choosing the steps, 10 runs (118 to 123 atoms): 122 to 1,341 s each on 16 vCPUs (AMD EPYC, AMD EPYC 9755, Intel Xeon).", "r²SCAN+rVV10 single point in our DFT code, with a search for lower electronic states, 10 runs (118 to 123 atoms): 74 to 338 s each on 16 vCPUs (AMD EPYC, Intel Xeon).", "search for the step's paths with the learned potential PET-MAD and D3(BJ), 2 runs (123 atoms): 1,521 to 2,672 s each on 16 vCPUs (AMD EPYC).", "r²SCAN+rVV10 relaxation of a molecule in our DFT code, with the learned potential PET-MAD choosing the steps (5 atoms): 19 s on 8 vCPUs (AMD EPYC).", "r²SCAN+rVV10 single point of a molecule in our DFT code, with a search for lower electronic states (5 atoms): 20 s on 8 vCPUs (AMD EPYC).", "r²SCAN+rVV10 search for saddles and their ends in our DFT code, with the learned potential PET-MAD choosing the steps, 2 runs (123 atoms): 16,903 to 19,578 s each on 16 vCPUs (Intel Xeon).", "search for the lowest product with the learned potential PET-MAD and D3(BJ) (123 atoms): 131 s on 16 vCPUs (Intel Xeon).", "rev-vdW-DF2 single point of a molecule in our DFT code, with a search for lower electronic states (5 atoms): 10 s on 8 vCPUs (AMD EPYC).", "RPBE single point of a molecule in our DFT code, with a search for lower electronic states (5 atoms): 6 s on 8 vCPUs (AMD EPYC).", "HSE06-D3(BJ) single point of a molecule in our DFT code, with a search for lower electronic states (5 atoms): 15 s on 8 vCPUs (AMD EPYC).", "ωB97M-V single point of a molecule in our DFT code, with a search for lower electronic states (5 atoms): 37 s on 8 vCPUs (AMD EPYC).", "rev-vdW-DF2 single point in our DFT code, with a search for lower electronic states, 2 runs (118 to 123 atoms): 56 to 90 s each on 16 vCPUs (AMD EPYC).", "RPBE single point in our DFT code, with a search for lower electronic states, 2 runs (118 to 123 atoms): 61 to 86 s each on 16 vCPUs (AMD EPYC).", "HSE06-D3(BJ) single point in our DFT code, with a search for lower electronic states, 2 runs (118 to 123 atoms): 232 to 662 s each on 16 vCPUs (AMD EPYC, Intel Xeon).", "ωB97M-V single point in our DFT code, with a search for lower electronic states, 2 runs (118 to 123 atoms): 1,296 to 1,761 s each on 16 vCPUs (AMD EPYC).", "r²SCAN+rVV10 force constants by finite differences in our DFT code, 2 runs (118 to 123 atoms): 1,525 to 1,675 s each on 16 vCPUs (AMD EPYC, Intel Xeon).", "r²SCAN+rVV10 force constants by finite differences in our DFT code (5 atoms): 48 s on 8 vCPUs (AMD EPYC)."]}